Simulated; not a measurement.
{"material": "amorphous Ta₅₃Nb₄₇ oxide", "family": "optical oxide films and glasses", "design": {"base": "Ta", "second": "Nb", "second_percent": 47, "third": null, "third_percent": 0, "fourth": null, "fourth_percent": 0}, "nominal_atomic_percent": {"Nb": 13.43, "O": 71.43, "Ta": 15.14}, "method": "One cell of this glass, which learned potentials quenched from the melt and DFT then relaxed. One cell's values scatter about the glass's. Springs kept the hot anions from pairing. So fast a quench leaves more disorder than a real glass has, and the composition may really crystallise or unmix. VASP then calculated the cells in r²SCAN+rVV10 at one k-point, without spin. A cell counts as relaxed if no force is over 0.15 eV/Å. A learned potential proposes how the ions follow a strain or a field, and directions in which it slides are pinned. That can leave one cell's modulus a fifth too high. The moduli are Voigt's averages, an upper bound. Neighbours are counted within 1.32 times the cation's usual distance to its three nearest anions, and their means are over the cations. The mean bond length averages each kind of bond's median. The formation energy is from the elements' crystals and molecules, whose runs had their own cutoff and k-meshes, with no correction. The electrons' responses are plain r²SCAN's. The spectrum is of independent electrons on a finer mesh, with the empty bands raised by HSE06's shift. Tauc's line is fitted where α is 30,000 to 200,000 per cm, and no gap is given where it ends well below the cells' lowest transitions. The index is at 633 nm, from ε∞ in a finite field, with that spectrum's dispersion.", "check_against_measurements": {"summary": "Against measurements on dense films and bulk glasses of oxides and oxynitrides, this method's mean error, and its root-mean-square error in a change, were: density 1% low and 5% (45 cases); Young's modulus 18% low and 21% (29 cases); index 1% high and 3% (34 cases); dielectric constant κ 3% low and 37% (76 cases); Tauc gap 13% low and 23% (31 cases, and 1 with no value). Over amorphous materials of all sorts, they were 1% high and 2% for 50 bond lengths, and 1% high and 13% for 53 coordination numbers. No formation energy or thermal conductivity was compared.", "properties": {"density": {"bar": "met", "least_change_taken_as_resolved": "12%"}, "Young's modulus": {"bar": "missed, with an error in a change of 21% (23% among films), against a bar of 11% and 64% for predicting no change", "least_change_taken_as_resolved": "26%"}, "refractive index": {"bar": "missed, with an error in a change of 4.1% among films, against a bar of 3.5% and 19% for predicting no change", "least_change_taken_as_resolved": "7%"}, "dielectric constant κ": {"bar": "missed, with an error in a change of 37% (45% among films), against a bar of 15% and 90% for predicting no change", "least_change_taken_as_resolved": "57%"}, "Tauc gap": {"bar": "missed, with an error in a change of 23%, against a bar of 9% and 39% for predicting no change", "least_change_taken_as_resolved": "26%"}, "mean bond length": {"bar": "missed, with an error in a change of 2.7% among films, against a bar of 2% and 22% for predicting no change", "least_change_taken_as_resolved": "4%"}, "mean coordination number": {"bar": "missed, with an error in a change of 13% (15% among films), against a bar of 10% and 69% for predicting no change", "least_change_taken_as_resolved": "17%"}}}, "atoms_in_the_cell": {"Nb": 13, "O": 70, "Ta": 15}, "density_g_per_cm3": 5.528, "youngs_modulus_gpa": 66.275, "mean_coordination": 5.607, "mean_bond_length_angstrom": 1.966, "formation_energy_ev_per_atom": -2.914, "static_dielectric_constant": 18.94, "refractive_index": 2.061, "tauc_gap_ev": 4.46, "bulk_modulus_gpa": 48.667, "shear_modulus_gpa": 26.03, "electronic_dielectric_constant": 4.049, "hse06_gap_between_levels_at_gamma_ev": 4.444, "failures": [], "structure_from_the_learned_potential": {"cubic_cell_side_angstrom": 11.492, "positions_angstrom": {"Nb": [[1.957, 9.07, 10.768], [11.375, 2.584, 0.266], [1.455, 2.415, 5.943], [3.797, 9.181, 3.097], [8.609, 4.076, 0.064], [10.979, 7.308, 4.867], [4.255, 1.438, 10.149], [0.198, 10.693, 4.726], [0.74, 7.438, 1.917], [6.426, 9.3, 1.605], [9.505, 10.369, 6.89], [5.35, 8.586, 9.556], [5.333, 4.023, 0.604]], "O": [[0.554, 1.954, 7.53], [5.524, 4.381, 2.427], [10.305, 9.3, 5.42], [6.505, 4.918, 10.959], [10.338, 7.454, 1.21], [10.501, 11.203, 8.35], [7.863, 8.209, 2.239], [6.094, 1.613, 7.155], [6.419, 4.333, 7.747], [4.634, 10.75, 6.306], [2.636, 10.675, 0.154], [2.518, 7.92, 2.419], [0.163, 8.522, 3.522], [2.497, 7.495, 6.78], [5.891, 6.871, 9.235], [2.496, 3.956, 4.976], [11.451, 11.28, 3.016], [8.409, 6.379, 8.019], [9.178, 7.018, 4.371], [5.115, 3.198, 5.084], [7.578, 11.068, 1.53], [2.708, 3.75, 2.639], [7.006, 2.818, 0.748], [11.464, 3.307, 2.178], [11.227, 1.446, 10.186], [0.702, 10.524, 9.999], [2.453, 10.567, 2.861], [5.135, 8.041, 2.18], [9.307, 2.246, 0.485], [4.764, 0.092, 8.923], [10.941, 5.976, 3.121], [5.207, 10.442, 2.565], [2.181, 5.799, 9.453], [11.015, 6.519, 9.311], [3.203, 2.387, 6.869], [0.163, 3.369, 4.833], [1.429, 5.14, 7.106], [4.027, 5.915, 4.34], [6.239, 9.116, 11.266], [4.267, 2.545, 0.307], [1.501, 8.42, 8.977], [11.237, 7.137, 6.71], [0.772, 9.239, 0.933], [4.698, 2.841, 9.111], [2.163, 10.958, 7.694], [10.547, 0.198, 5.783], [8.396, 6.532, 10.531], [1.489, 9.637, 5.625], [10.423, 4.369, 11.467], [8.513, 0.245, 10.319], [8.358, 5.251, 1.666], [3.725, 8.485, 10.655], [4.122, 4.98, 6.914], [9.755, 9.073, 10.4], [7.772, 10.985, 6.655], [8.38, 3.94, 9.694], [9.226, 8.834, 7.887], [1.352, 5.601, 1.647], [2.4, 1.311, 9.776], [1.416, 7.239, 11.436], [6.521, 9.732, 8.607], [3.884, 8.857, 4.909], [10.746, 11.245, 0.636], [4.099, 8.872, 8.121], [1.26, 1.434, 1.025], [1.221, 6.156, 4.601], [1.336, 3.678, 11.093], [1.505, 0.843, 5.06], [5.9, 0.713, 11.103], [3.895, 5.274, 0.194]], "Ta": [[4.932, 3.198, 7.046], [2.103, 5.373, 11.27], [0.917, 4.359, 3.357], [10.225, 10.888, 10.417], [4.186, 4.182, 3.765], [1.06, 6.749, 8.175], [5.976, 11.258, 7.458], [7.211, 5.373, 9.041], [1.2, 11.116, 1.481], [9.108, 6.778, 2.402], [1.03, 0.547, 8.745], [9.423, 7.466, 9.32], [2.756, 5.811, 5.916], [7.574, 0.946, 0.316], [3.116, 9.531, 6.65]]}}, "structure_relaxed_by_dft": {"cubic_cell_side_angstrom": 11.484, "positions_angstrom": {"Nb": [[1.953, 9.067, 10.776], [11.358, 2.574, 0.274], [1.454, 2.412, 5.944], [3.77, 9.216, 3.108], [8.601, 4.127, 0.035], [10.97, 7.295, 4.862], [4.254, 1.422, 10.142], [0.229, 10.659, 4.709], [0.745, 7.431, 1.923], [6.41, 9.342, 1.616], [9.51, 10.329, 6.876], [5.379, 8.601, 9.552], [5.329, 4.03, 0.585]], "O": [[0.543, 1.97, 7.531], [5.509, 4.369, 2.41], [10.295, 9.276, 5.414], [6.455, 4.938, 10.894], [10.332, 7.436, 1.206], [10.536, 11.144, 8.361], [7.843, 8.237, 2.233], [6.097, 1.59, 7.161], [6.425, 4.321, 7.706], [4.612, 10.761, 6.278], [2.641, 10.646, 0.245], [2.509, 7.928, 2.393], [0.148, 8.528, 3.525], [2.502, 7.485, 6.787], [5.928, 6.891, 9.217], [2.491, 3.965, 4.972], [11.383, 11.307, 3.027], [8.429, 6.382, 8.021], [9.16, 7.013, 4.364], [5.11, 3.175, 5.081], [7.553, 11.105, 1.561], [2.677, 3.744, 2.627], [7.014, 2.86, 0.712], [11.436, 3.325, 2.155], [11.211, 1.423, 10.17], [0.74, 10.532, 10.041], [2.348, 10.54, 2.956], [5.106, 8.086, 2.168], [9.312, 2.266, 0.48], [4.772, 0.065, 8.926], [10.929, 5.974, 3.14], [5.146, 10.482, 2.571], [2.194, 5.789, 9.425], [11.025, 6.496, 9.314], [3.188, 2.388, 6.864], [0.165, 3.373, 4.828], [1.436, 5.14, 7.075], [4.054, 5.885, 4.337], [6.244, 9.14, 11.27], [4.269, 2.55, 0.298], [1.515, 8.422, 8.965], [11.225, 7.123, 6.703], [0.74, 9.227, 0.941], [4.704, 2.816, 9.086], [2.161, 10.935, 7.694], [10.6, 0.163, 5.817], [8.444, 6.442, 10.56], [1.477, 9.581, 5.642], [10.419, 4.379, 11.437], [8.508, 0.245, 10.308], [8.317, 5.271, 1.663], [3.728, 8.517, 10.618], [4.125, 4.966, 6.926], [9.77, 9.056, 10.402], [7.774, 10.944, 6.622], [8.357, 3.916, 9.667], [9.229, 8.83, 7.908], [1.333, 5.588, 1.628], [2.405, 1.286, 9.761], [1.402, 7.235, 11.418], [6.568, 9.734, 8.618], [3.874, 8.833, 4.907], [10.726, 11.238, 0.646], [4.148, 8.847, 8.088], [1.249, 1.432, 1.039], [1.248, 6.173, 4.565], [1.321, 3.661, 11.069], [1.523, 0.842, 5.058], [5.915, 0.741, 11.094], [3.87, 5.273, 0.194]], "Ta": [[4.928, 3.18, 7.037], [2.084, 5.365, 11.248], [0.911, 4.365, 3.353], [10.217, 10.886, 10.401], [4.178, 4.145, 3.754], [1.071, 6.744, 8.162], [5.977, 11.227, 7.439], [7.202, 5.364, 9.006], [1.145, 11.102, 1.498], [9.081, 6.792, 2.399], [1.016, 0.55, 8.73], [9.435, 7.439, 9.35], [2.785, 5.807, 5.902], [7.591, 0.976, 0.324], [3.117, 9.522, 6.657]]}}, "run_times": ["melt and quench on the learned potential PET-MAD-S 1.6, 6 runs (98 atoms): 6,275 to 8,030 s each on 4 vCPUs (AMD EPYC).", "r²SCAN+rVV10 relaxation in VASP, 6 runs (98 atoms): 383 to 1,455 s each on 16 vCPUs (AMD EPYC, Intel Xeon).", "r²SCAN response to a field in VASP, 4 runs (98 atoms): 1,919 to 2,686 s each on 16 vCPUs (AMD EPYC, Intel Xeon).", "r²SCAN+rVV10 force constants in VASP, 4 runs (98 atoms): 536 to 1,220 s each on 16 vCPUs (AMD EPYC, Intel Xeon).", "r²SCAN+rVV10 elastic constants in VASP, 6 runs (98 atoms): 798 to 1,574 s each on 16 vCPUs (AMD EPYC, Intel Xeon).", "HSE06 levels in VASP, 4 runs (98 atoms): 212 to 529 s each on 16 vCPUs (AMD EPYC, Intel Xeon).", "r²SCAN optical spectrum in VASP, 4 runs (98 atoms): 709 to 977 s each on 16 vCPUs (AMD EPYC).", "r²SCAN response to a field in VASP (again, by damped steps, as the Born charges had missed their sum rule) (98 atoms): 2,412 s on 16 vCPUs (Intel Xeon)."]}